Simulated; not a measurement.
{"formula": "Ba2Zn(BO3)2", "space_group": "C2/m", "property": "elastic stiffness", "method": {"name": "r²SCAN, from the stresses under strains of about 1% with the atoms relaxed, at 0 K", "program": "dft", "known_error": "In our tests of r²SCAN on semiconductors and insulators without moments, the bulk modulus was typically 6% from the measured one (167 crystals), and the shear modulus 4%, mostly too high (57)."}, "notes": ["The constants are the independent ones, in Voigt's notation, with x along a and y in the plane of a and b.", "The first three moduli are a polycrystal's, as Hill's means of Reuss's and Voigt's bounds, and they give the sound speeds and the Debye temperature. The hydrostatic bulk modulus is a single crystal's, in the limit of zero pressure. The minimum conductivity is Cahill's estimate of what vibrations alone would carry in the same solid fully disordered, at high temperature, and isn't the crystal's.", "An elastically stable crystal can still have unstable vibrations.", "The remaining notes are on the crystal's structure and ground state.", "The gap in r²SCAN is typically 20 to 30% too narrow, by our tests."], "caution": "Some of these results are doubtful; see the notes after them.", "values": {"bulk_modulus_GPa": 84.3, "shear_modulus_GPa": 32.0, "young_modulus_GPa": 85.3, "poisson_ratio": 0.33, "elastically_stable": true, "elastic_constants_GPa": {"C11": 136, "C12": 106, "C13": 24.5, "C22": 270, "C23": 61.8, "C33": 103, "C44": 13.3, "C55": 23.0, "C66": 59.4, "C15": -6.8, "C25": 6.0, "C35": -0.8, "C46": 13.2}, "density_g_per_cm3": 5.47, "hydrostatic_bulk_modulus_GPa": 69.4, "bulk_modulus_bounds_GPa": [69.4, 99.2], "shear_modulus_bounds_GPa": [23.8, 40.3], "universal_anisotropy_index": 3.9, "bulk_over_shear_modulus": 2.63, "young_moduli_along_x_y_z_GPa": [90.9, 164, 88.8], "linear_compressibilities_along_x_y_z_per_TPa": [6.65, -0.95, 8.71], "longitudinal_sound_speed_km_per_s": 4.82, "transverse_sound_speed_km_per_s": 2.42, "mean_sound_speed_km_per_s": 2.71, "debye_temperature_K": 347, "minimum_lattice_thermal_conductivity_W_per_m_K": 0.99}, "structure": {"cell": {"a": 9.507, "b": 5.258, "c": 6.246, "beta": 117.12}, "sites": [["Ba", "4i", 0.2132, 0, 0.6782], ["Zn", "2a", 0, 0, 0], ["B", "4i", 0.4292, 0, 0.2275], ["O", "4i", 0.2743, 0, 0.1883], ["O", "8j", 0.0084, 0.2721, 0.247]], "relaxed_in": "r²SCAN", "starting_structure": "a calculated one from the Alexandria database"}, "ground_state": {"method": "r²SCAN", "program": "dft", "energy_above_hull_meV_per_atom": 19, "magnetic_order": "none"}, "notes_on_the_results": {"notes": ["The crystal is so anisotropic that its polycrystal's moduli are only a rough guide.", "The remaining notes are on the crystal's structure and ground state.", "The crystal lies 19 meV per atom above another structure of this formula, in space group Pca2_1."]}, "run_times": {"this_property": ["r²SCAN relaxation in a fixed cell for the elastic constants, 9 runs (11 atoms, 144 k-points): from 4 s (2 steps) to 25 s (5 steps) on 16 vCPUs, summing to 1.9 min."]}}